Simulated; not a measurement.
{"formula": "Tl2TbDySe4", "space_group": "P2/m", "property": "relaxed structure and formation energy", "method": {"name": "r²SCAN+rVV10", "program": "our DFT code"}, "notes": ["A learned potential took the relaxation's first steps, and DFT finished it. No distortion of lower symmetry was looked for, except any that an order of spins or orbitals brings, so the crystal may be unstable against one.", "The values with spin–orbit coupling rest on a further run, with no atom moved. All the others leave it out. In our tests on six compounds, our DFT code and VASP differed by 0.01 eV per atom on average in the coupling's effect on the formation energy.", "The hull is built from a list of measured and predicted phases of these elements, in the same method. Most of those were relaxed by a learned potential and then loosely by DFT, which in a few left the potential's cell as it was.", "A label such as Tl1 counts that element's sites, in the structure's order.", "Our list of phases has no other structure of this formula, so none was compared.", "Tb and Dy are calculated as trivalent, with their 4f electrons held in the core, so those moments and levels are left out. Their PAW files are pslibrary's, regenerated with an added f projector that was set by agreement with VASP.", "Holding 4f in the core leaves false steps in formation energy from one lanthanide to the next. The energy above the hull mostly cancels these steps. A frozen 4f shell overstates the lanthanides' contraction. In our r²SCAN tests against measured cells, insulators' volumes were typically 2% too large with Pr or Nd and 1 to 2% too small with Dy to Tm, against 0.5% too large with Y, La or Lu.", "The gap in r²SCAN+rVV10 is typically 20 to 30% too narrow, by our tests.", "Its values with spin–orbit coupling are our DFT code's without it, plus the changes that VASP finds in r²SCAN, since our DFT code can't add it with our PAW files that hold 4f electrons in the core."], "values": {"formation_energy_eV_per_atom": -1.609, "energy_above_hull_meV_per_atom": 0, "band_gap_eV": 1.41, "gap_is_direct": false, "least_direct_gap_eV": 1.48, "density_g_per_cm3": 7.62, "volume_Å3_per_atom": 28.51, "magnetic_order_without_4f_moments": "none", "formation_energy_with_spin_orbit_eV_per_atom": -1.574, "band_gap_with_spin_orbit_eV": 1.36, "least_direct_gap_with_spin_orbit_eV": 1.43, "dimensions_of_bonding": 3, "is_polar": false, "nearest_neighbours_Å": {"Dy–Se": 2.86, "Tb–Se": 2.87, "Tl–Se": 3.28}, "neighbours": {"Tl1": "6 Se at 3.29 Å [TlSe₆ octahedron, angles 78 to 102°]", "Tl2": "6 Se at 3.28 Å [TlSe₆ octahedron, angles 78 to 102°]", "Tb": "6 Se at 2.87 Å [TbSe₆ octahedron]", "Dy": "6 Se at 2.86 Å [DySe₆ octahedron]", "Se1": "1 Dy at 2.86 Å, 2 Tb at 2.87 Å and 3 Tl (2 at 3.28 and 1 at 3.29 Å)", "Se2": "2 Dy at 2.86 Å, 1 Tb at 2.87 Å and 3 Tl (1 at 3.28 and 2 at 3.29 Å)"}, "lowest_mixture_of_other_formulas": [{"formula": "TlDySe2", "space_group": "R-3m", "share_of_atoms": 0.5, "formation_energy_eV_per_atom": -1.608, "structure_is_from": "the Materials Project"}, {"formula": "TlTbSe2", "space_group": "R-3m", "share_of_atoms": 0.5, "formation_energy_eV_per_atom": -1.609, "structure_is_from": "the Materials Project"}], "energy_above_that_mixture_meV_per_atom": 0}, "structure": {"cell": {"a": 7.166, "b": 4.137, "c": 8.055, "beta": 107.24}, "sites": [["Tl", "1a", 0, 0, 0], ["Tl", "1e", 0.5, 0.5, 0], ["Tb", "1f", 0, 0.5, 0.5], ["Dy", "1g", 0.5, 0, 0.5], ["Se", "2m", 0.2366, 0, 0.7066], ["Se", "2n", 0.2657, 0.5, 0.2939]], "relaxed_in": "r²SCAN+rVV10", "before_relaxation": {"source": "a calculated one from the Alexandria database", "space_group": "P2/m", "cell": {"a": 7.266, "b": 4.195, "c": 8.14, "beta": 107.3}, "sites": [["Tl", "1a", 0, 0, 0], ["Tl", "1e", 0.5, 0.5, 0], ["Tb", "1f", 0, 0.5, 0.5], ["Dy", "1g", 0.5, 0, 0.5], ["Se", "2m", 0.2359, 0, 0.7048], ["Se", "2n", 0.2663, 0.5, 0.2956]]}}, "notes_on_the_results": {"notes": ["Through its 6 Se, Tl1 shares edges with 6 Tl, 4 Tb and 2 Dy, and corners with 6 Dy. Through its 6 Se, Tl2 shares edges with 6 Tl, 2 Tb and 4 Dy, and corners with 6 Tb. Through its 6 Se, Tb shares edges with 6 Tl, 2 Tb and 4 Dy, and corners with 6 Tl. Through its 6 Se, Dy shares edges with 6 Tl, 4 Tb and 2 Dy, and corners with 6 Tl.", "The formation energy is relative to hcp Tl, hcp Tb (taken without spin, though weak 5d moments would lower that metal by about 20 meV per atom in r²SCAN with 4f frozen), hcp Dy (taken without spin, though weak 5d moments would lower that metal by about 20 meV per atom in r²SCAN with 4f frozen) and trigonal Se.", "No moments survive from a start with parallel spins.", "The band gap is indirect, from the zone-boundary point k = (0, 0, 0.5) to the zone-boundary point k = (0.5, 0.5, −0.5). The least direct gap lies at the zone-boundary point k = (0, 0, 0.5). Here k is in the reciprocal axes of the conventional cell.", "In VASP's r²SCAN, the gap with spin–orbit coupling is 1.42 eV, against 1.47 eV without it."], "on_the_method": {"known_error": "On compounds with a large volume per atom in our tests, it missed measured formation enthalpies by 0.06 eV per atom and volumes by 1.7% on average. Its competing phases and elements may have used any of our builds. Put on one zero, their energies agreed within 0.13 meV per atom in nine of ten, but about one magnetic run in fifty ended in another state."}}, "run_times": {"relaxation_and_ground_state": ["The learned potential PET-OMat, first guess at the structure, which DFT may not use (8 atoms): 10 s on 4 vCPUs (AMD EPYC).", "Our DFT code, r²SCAN+rVV10 single point (8 atoms, 36 k-points, spin-polarised): 34 s on 4 vCPUs (Intel Xeon).", "Our DFT code, r²SCAN+rVV10 relaxation (8 atoms, 36 k-points, 6 steps): 20 s on 4 vCPUs (Intel Xeon).", "Our DFT code, r²SCAN+rVV10 relaxation (8 atoms, 168 k-points, 4 steps): 11 s on 16 vCPUs (Intel Xeon).", "Our DFT code, r²SCAN+rVV10 single point with band energies (8 atoms, 48 k-points, bands at 109 k-points): 18 s on 16 vCPUs (Intel Xeon).", "Our DFT code, r²SCAN+rVV10 single point with band energies (8 atoms, 48 k-points, bands at 61 k-points): 29 s on 4 vCPUs (Intel Xeon)."]}}